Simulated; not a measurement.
{"formula": "NaLaCdBr6", "space_group": "P-31c", "property": "relaxed structure and formation energy", "method": {"name": "r²SCAN+rVV10", "program": "dft"}, "notes": ["A learned potential took the relaxation's first steps, and DFT finished it. No distortion of lower symmetry was looked for, except any that an order of spins or orbitals brings, so the crystal may be unstable against one.", "The hull is built from a list of measured and predicted phases of these elements, in the same method. Most of those were relaxed by a learned potential and then loosely by DFT, which in a few left the potential's cell as it was.", "Our list of phases has no other structure of this formula, so none was compared.", "The gap of a halide in r²SCAN+rVV10 is typically 25 to 35% too narrow, by our tests."], "structure": {"cell": {"a": 7.194, "c": 12.945}, "sites": [["Na", "2b", 0, 0, 0], ["La", "2c", "1/3", "2/3", 0.25], ["Cd", "2d", "2/3", "1/3", 0.25], ["Br", "12i", 0.0178, 0.3539, 0.6246]], "relaxed_in": "r²SCAN+rVV10", "before_relaxation": {"source": "a calculated one from the Alexandria database", "space_group": "P-31c", "cell": {"a": 7.337, "c": 13.393}, "sites": [["Na", "2b", 0, 0, 0], ["La", "2c", "1/3", "2/3", 0.25], ["Cd", "2d", "2/3", "1/3", 0.25], ["Br", "12i", 0.014, 0.3561, 0.6281]]}}, "values": {"formation_energy_eV_per_atom": -1.706, "energy_above_hull_meV_per_atom": 66, "cohesive_energy_eV_per_atom": 3.44, "band_gap_eV": 3.94, "gap_is_direct": true, "least_direct_gap_eV": 3.94, "density_g_per_cm3": 4.31, "volume_Å3_per_atom": 32.23, "magnetic_order": "none", "dimensions_of_bonding": 3, "is_polar": false, "nearest_neighbours_Å": {"Cd–Br": 2.78, "La–Br": 2.94, "Na–Br": 2.96}, "neighbours": {"Na": "6 Br at 2.96 Å [NaBr₆ octahedron, angles 87 to 93°]", "La": "6 Br at 2.94 Å [LaBr₆ octahedron, angles 84 to 93°]", "Cd": "6 Br at 2.78 Å [CdBr₆ octahedron]", "Br": "1 Cd at 2.78 Å, 1 La at 2.94 Å and 1 Na at 2.96 Å"}, "lowest_mixture_of_other_formulas": [{"formula": "LaBr3", "space_group": "P6_3/m", "share_of_atoms": 0.444, "formation_energy_eV_per_atom": -2.301, "structure_is_from": "the Materials Project"}, {"formula": "CdBr2", "space_group": "P6_3mc", "share_of_atoms": 0.333, "formation_energy_eV_per_atom": -1.048, "structure_is_from": "the Materials Project"}, {"formula": "NaBr", "space_group": "Fm-3m", "share_of_atoms": 0.222, "formation_energy_eV_per_atom": -1.8, "structure_is_from": "the Materials Project"}], "energy_above_that_mixture_meV_per_atom": 66}, "notes_on_the_results": {"notes": ["Through its 6 Br, Na shares corners with 6 La and 6 Cd. Through its 6 Br, La shares edges with 3 Cd, and corners with 6 Na. Through its 6 Br, Cd shares edges with 3 La, and corners with 6 Na.", "The formation energy is relative to bcc Na, double hcp La, hcp Cd and solid Br₂.", "No moments survive from a start with parallel spins.", "The band gap is direct, at Γ."], "on_the_method": {"known_error": "On compounds with a large volume per atom in our tests, it missed measured formation enthalpies by 0.06 eV per atom and volumes by 1.7% on average. Its competing phases and elements may have used any of our builds. Put on one zero, their energies agreed within 0.13 meV per atom in nine of ten, but about one magnetic run in fifty ended in another state."}}, "run_times": {"relaxation_and_ground_state": ["The learned potential PET-MAD, first guess at the structure, which DFT may not use (18 atoms): 14 s on 4 vCPUs (Intel Xeon).", "r²SCAN+rVV10 single point, 2 runs (18 atoms): 7 s (75 k-points) and 9 s (32 k-points, spin-polarised) on 16 vCPUs (Intel Xeon).", "r²SCAN+rVV10 relaxation (18 atoms, 32 k-points, 5 steps): 12 s on 16 vCPUs (Intel Xeon).", "r²SCAN+rVV10 single point with band energies, 2 runs (18 atoms, 32 k-points): 7 s (bands at 15 k-points) and 14 s (bands at 24 k-points) on 16 vCPUs (Intel Xeon).", "Together these used 14 vCPU-minutes."]}}